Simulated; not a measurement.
{"formula": "Gd6BCl12", "space_group": "R-3", "property": "refractive index and optical absorption", "method": {"name": "r²SCAN+rVV10 by independent particles, moved to HSE06's gap, without excitons, local fields, phonons or spin–orbit coupling", "program": "dft", "known_error": "We have no test on magnets, and in our tests on 54 other crystals with direct gaps over 1.2 eV, it missed the refractive index measured below the gap by 3% on average."}, "notes": ["In a magnet one shift for all transitions is crude, and those within an ion's own shell, which colour many such crystals, are missing. r²SCAN+rVV10 misplaces the f levels of Gd, so the transitions from or to them are unreliable.", "Coordinates of k are in the reciprocal axes of the conventional cell.", "The remaining notes are on the crystal's structure and ground state.", "r²SCAN+rVV10 can choose the wrong magnetic order, or give one to a crystal that really has none."], "caution": "Some of these results are doubtful; see the notes after them.", "values": {"refractive_index_at_long_wavelengths": 2.81, "electronic_permittivity": 7.9, "refractive_index_at_589_nm": 2.7, "refractive_index_at_589_nm_by_polarisation": {"across c": 2.71, "along c": 2.72}, "birefringence_at_long_wavelengths": 0.46, "birefringence_at_589_nm": 0.007, "abbe_number": null, "onset_of_direct_absorption_at_1_per_μm_eV": 0.59, "onset_above_band_gap_eV": 0.2, "onset_of_direct_absorption_at_10_per_μm_eV": 0.62, "direct_absorption_at_589_nm_per_μm": 18, "efficiency_of_an_ideal_solar_cell_0.5_μm_thick_by_direct_absorption_percent": 5.0}, "structure": {"cell": {"a": 14.123, "c": 8.905}, "sites": [["Gd", "18f", 0.0421, 0.1646, 0.8219], ["B", "3a", 0, 0, 0], ["Cl", "18f", 0.0313, 0.5865, 0.6643], ["Cl", "18f", 0.048, 0.1859, 0.3408]], "relaxed_in": "r²SCAN+rVV10", "starting_structure": "a guess, made by putting other elements into another crystal's structure, and relaxing or resizing it with learned potentials"}, "ground_state": {"method": "r²SCAN+rVV10", "program": "dft", "energy_above_hull_meV_per_atom": 21, "magnetic_order": "ferromagnetic", "kind_of_order_is_decided_in_this_method": false}, "notes_on_the_results": {"notes": ["Every transition is moved up by 0.28 eV, which makes the least direct gap 0.59 eV, as in HSE06. The band gap in HSE06 is 0.39 eV, and without phonons nothing is absorbed between the two.", "The transition across r²SCAN+rVV10's least direct gap, at a point near k = (0.46, 0.15, 0.12), is weak: its Kane energy 2|p|²/m is 0.20 eV, as a mean over polarisations (0.26 across c and 0.08 along c). No transition at that point up to 3.0 eV higher has a mean Kane energy of 1 eV. But absorption is strong just above that gap, so the transition across the least direct gap doesn't describe the edge.", "Up to 8 eV, the mean ε₂, smoothed by 0.1 eV, has peaks of 11 at 0.7 eV, 5.3 at 2.2 eV, 3.4 at 5.3 eV and 3.0 at 6.6 eV.", "Light of 589 nm lies above the direct gap, so the index there is the real part of a complex one, which we haven't tested and which can change fast with the wavelength. The mean index doesn't rise from 656 nm to 486, where it is 2.83 and 1.65, so it has no Abbe number.", "Sunlight (AM1.5G) offers 67.0 mA/cm² above the band gap of 0.39 eV, of which a film 500 nm thick on a mirror, with no reflection at its front, absorbs 39.8 by direct transitions. With only the radiative loss of a perfect absorber with that gap, a film's efficiency would be 5.0%.", "Where absorption is strong near so narrow a direct gap, a small error in that gap changes the index greatly, even at long wavelengths. So the index, the permittivity and any birefringence may be far off.", "The onsets share the error of HSE06's gap. In our tests on 27 semiconductors to which it gave under 1 eV, HSE06 missed the measured gap by 0.2 eV on average.", "The remaining notes are on the crystal's structure and ground state.", "The magnetic order is undecided, since the lowest states are too close to rank with confidence.", "The gap depends on the order: in r²SCAN+rVV10 and on the same k-points, another state, with opposed spins and no net moment, has a gap that is 0.09 eV wider.", "In r²SCAN+rVV10, a gap as narrow as this crystal's is often half the real one, or less."]}, "run_times": {"this_property": ["HSE06 single point with band energies, 3 runs (19 atoms, 3×3×3 k-mesh, spin-polarised): from 2.6 min (bands at 5 k-points) to 5.7 min (bands at 18 k-points) on 16 vCPUs (Intel Xeon), summing to 12 min.", "HSE06 single point with band energies (19 atoms, 3×3×3 k-mesh, bands at 5 k-points, spin-polarised): 2.8 min on 32 vCPUs (Intel Xeon).", "PBEsol+U single point, 2 runs (19 atoms, 4 k-points, spin-polarised): 14 s each on 4 vCPUs (Intel Xeon).", "PBEsol+U search for the lowest filling of the orbitals (19 atoms, 4 k-points, spin-polarised, light settings): 62 s on 4 vCPUs (Intel Xeon).", "r²SCAN+rVV10 single point with independent-particle optics (19 atoms, 128 k-points, 283 bands, k·p interpolation between the k-points, spin-polarised): 3.2 min on 16 vCPUs (Intel Xeon).", "r²SCAN+rVV10 single point with independent-particle optics (19 atoms, 128 k-points, 1 k-point for the optics, 97 empty bands, spin-polarised): 2.3 min on 16 vCPUs (Intel Xeon).", "Together these used 6.3 vCPU-hours."]}}